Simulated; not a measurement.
{"material": "Ca₀.₅Pb₀.₅ZrO₃/Ba₀.₅Sr₀.₅Zr₀.₇₅Hf₀.₂₅O₃ on Ba₀.₅Sr₀.₅Zr₀.₇₅Hf₀.₂₅O₃(001)", "family": "junctions of perovskite oxides", "design": {"substrate": "Ba0.5Sr0.5Zr0.75Hf0.25O3", "face": "001", "first": "Ca0.5Pb0.5ZrO3", "second": "Ba0.5Sr0.5Zr0.75Hf0.25O3"}, "junction": "Ca₀.₅Pb₀.₅ZrO₃/Ba₀.₅Sr₀.₅Zr₀.₇₅Hf₀.₂₅O₃ on Ba₀.₅Sr₀.₅Zr₀.₇₅Hf₀.₂₅O₃(001)", "structure": "perovskite", "substrate": "Ba₀.₅Sr₀.₅Zr₀.₇₅Hf₀.₂₅O₃", "face": "(001)", "method": {"program": "dft", "version": "0.2.0 for most permittivities and relaxations of superlattices", "settings": "PAW at 520 eV. Each layer is relaxed in r²SCAN as a strained bulk crystal. Its band edges are those of a dielectric-dependent hybrid, which is PBE0 with its share of exact exchange set once to the inverse of the layer's electronic permittivity in r²SCAN. r²SCAN adds the shifts from a finer k-mesh and from spin–orbit coupling. The potentials at the atoms of an r²SCAN superlattice line up the two layers, whose middles are held while the interfaces relax, and the barriers are the mean of its two interfaces'."}, "check_against_measurements": {"summary": "The barrier for holes was compared with five measured junctions (Schafranek et al., 2011; Treske et al., 2015; Baniecki et al., 2017; Kim et al., 2019; Hoffmann et al., 2026), which are too few for a verdict. Two of the five are photoemission values that their authors think 0.3 and 0.4 eV too small, and two more junctions were left out since laboratories disagree. Its mean error was 0.58 eV in a value, more than the measured values' mean size of 0.34 eV, and 0.43 eV in a change between two junctions, which beats predicting no change (0.73 eV) only through one of the five. Two barriers calculated as 1.1 eV were measured as 0.16 and 0.30 eV, and one calculated as −0.54 eV as 0.15 eV. HSE06, which hadn't been chosen beforehand, did better on the same five, with 0.37 eV in a value and 0.16 eV in a change. The barrier for electrons did worse than predicting no change, with a mean error of 1.2 eV on six junctions, whose values were derived from valence offsets and gaps, or from tunnelling fits that their authors call underestimates (Kim et al., 2017 and 2019; Cho et al., 2021). Alloys and the gaps are unchecked.", "properties": {"barrier for holes": {"bar": "missed, with too few cases, an error in a change of 0.43 eV, against a bar of 0.35 and 0.73 for predicting no change, and an error in a value of 0.58 eV, against a bar of 0.17", "least_change_taken_as_resolved": "0.75 eV"}}, "failed": {"barrier for electrons": "an error in a change of 0.83 eV, against a bar of 0.13 and 0.27 for predicting no change"}}, "warnings": "An alloy is one small ordered cell, the interfaces are undoped, and the atoms don't vibrate. Whether a layer could be grown, or would relax its strain, separate or take another structure, is untested. Each bulk layer keeps a centre of inversion, so a ferroelectric is calculated unpolarised. The superlattice's free planes can polarise. In five junctions with a titanate, barring their moves in the plane changed the r²SCAN line-up by up to 0.05 eV. Relaxed in the DFT code's r²SCAN, eleven alloys' lattice constants lay from 0.1% below to 0.8% above the interpolated ones, so an alloy's strains can be out by that much. Two B cations in equal amounts are in rock-salt order, whose gap may be far from a random alloy's. The layers share an AO plane at one interface and a BO₂ plane at the other, and the barriers are the mean of the two. Those planes leave no charge even where the cations' valences differ, so any electron gas is left out.", "definitions": "The barrier for electrons is the second layer's conduction edge less the first's, and that for holes is the first's valence edge less the second's. Of the four methods, the last is the result, and the only one that the check against measurements speaks of. The substrate only sets the lattice in the plane. Strain is positive under tension, against a lattice that in an alloy is interpolated linearly between calculated ones.", "barriers_from_the_first_layer_into_the_second_eV": {"r²SCAN": {"electrons": -0.194, "holes": 0.863}, "HSE06": {"electrons": -0.243, "holes": 1.146}, "dielectric-dependent hybrid": {"electrons": -0.128, "holes": 1.29}, "that hybrid with spin–orbit coupling": {"electrons": -0.041, "holes": 1.296}}, "calculated_alignment": "between straddling and staggered, as one barrier is under 0.1 eV", "layers": [{"material": "Ca₀.₅Pb₀.₅ZrO₃", "is_an_ordered_model_of_an_alloy": true, "strains_along_the_cell_vectors_in_the_plane_percent": [1.96, 1.96], "principal_strains_in_the_plane_percent": [1.96, 1.96], "strain_along_the_growth_percent": -1.3, "mean_bonds_A": {"Zr–O": 2.119}, "mean_B_O_B_angles_degrees": {"in the plane": 153.4, "across the plane": 148.3}, "electronic_permittivity_r2scan": 5.02, "share_of_exact_exchange": 0.199, "orbitals_of_the_edges_r2scan": {"valence": {"O 2p": 0.763, "Pb 6s": 0.225, "Pb 6p": 0.009}, "conduction": {"O 2s": 0.005, "O 2p": 0.012, "Zr 4d": 0.938, "Pb 6p": 0.04}}, "gap_eV": {"r²SCAN": 3.388, "HSE06": 4.14, "dielectric-dependent hybrid": 4.461, "that hybrid with spin–orbit coupling": 4.355}, "structure_before_relaxing_A": {"symbols": ["O", "O", "O", "O", "O", "O", "O", "O", "O", "O", "O", "O", "Zr", "Zr", "Zr", "Zr", "Ca", "Pb", "Ca", "Pb"], "cell": [[5.871, 0.0, 0.0], [0.0, 5.871, 0.0], [0.0, 0.0, 8.049585]], "positions": [[1.320975, 1.614525, -0.201216], [4.256475, 1.320975, 0.201216], [1.614525, 4.550025, -0.201216], [4.550025, 4.256475, 0.201216], [0.293585, 0.0, 2.012396], [2.641915, 2.9355, 2.012396], [1.320975, 1.614525, 4.226009], [4.256475, 1.320975, 3.823577], [1.614525, 4.550025, 4.226009], [4.550025, 4.256475, 3.823577], [-0.293585, 0.0, 6.037189], [3.229085, 2.9355, 6.037189], [0.0, 0.0, 0.0], [2.9355, 2.9355, 0.0], [0.0, 0.0, 4.024793], [2.9355, 2.9355, 4.024793], [2.9355, 0.0, 2.012396], [0.0, 2.9355, 2.012396], [2.9355, 0.0, 6.037189], [0.0, 2.9355, 6.037189]]}, "structure_after_relaxing_A": {"symbols": ["O", "O", "O", "O", "O", "O", "O", "O", "O", "O", "O", "O", "Zr", "Zr", "Zr", "Zr", "Ca", "Pb", "Ca", "Pb"], "cell": [[5.871, 0.0, 0.0], [0.0, 5.871, 0.0], [0.0, 0.0, 8.037954]], "positions": [[1.305084, 1.629727, 7.656609], [4.171243, 1.240202, 0.428745], [1.699757, 4.630798, 7.60921], [4.565916, 4.241273, 0.381345], [0.604245, 0.017456, 2.009489], [2.462023, 3.187356, 2.009489], [1.305084, 1.629727, 4.400323], [4.171243, 1.240202, 3.590233], [1.699757, 4.630798, 4.447722], [4.565916, 4.241273, 3.637632], [5.266755, -0.017456, 6.028466], [3.408977, 2.683644, 6.028466], [-0.0, -0.0, -0.0], [2.9355, 2.9355, -0.0], [-0.0, -0.0, 4.018977], [2.9355, 2.9355, 4.018977], [2.996551, -0.235042, 2.009489], [-0.110823, 2.825417, 2.009489], [2.874449, 0.235042, 6.028466], [0.110823, 3.045583, 6.028466]]}}, {"material": "Ba₀.₅Sr₀.₅Zr₀.₇₅Hf₀.₂₅O₃", "is_an_ordered_model_of_an_alloy": true, "strains_along_the_cell_vectors_in_the_plane_percent": [0.0, 0.0], "principal_strains_in_the_plane_percent": [0.0, 0.0], "strain_along_the_growth_percent": 0.05, "mean_bonds_A": {"Zr–O": 2.1, "Hf–O": 2.086}, "mean_B_O_B_angles_degrees": {"in the plane": 165.6, "across the plane": 162.7}, "electronic_permittivity_r2scan": 4.33, "share_of_exact_exchange": 0.231, "orbitals_of_the_edges_r2scan": {"valence": {"O 2p": 0.997}, "conduction": {"O 2p": 0.02, "Zr 4d": 0.8, "Hf 5d": 0.18}}, "gap_eV": {"r²SCAN": 4.056, "HSE06": 5.043, "dielectric-dependent hybrid": 5.623, "that hybrid with spin–orbit coupling": 5.609}, "structure_before_relaxing_A": {"symbols": ["O", "O", "O", "O", "O", "O", "O", "O", "O", "O", "O", "O", "Zr", "Zr", "Zr", "Hf", "Ba", "Sr", "Ba", "Sr"], "cell": [[5.871, 0.0, 0.0], [0.0, 5.871, 0.0], [0.0, 0.0, 8.302]], "positions": [[1.320975, 1.614525, -0.207571], [4.256475, 1.320975, 0.207571], [1.614525, 4.550025, -0.207571], [4.550025, 4.256475, 0.207571], [0.29352, 0.0, 2.0755], [2.64198, 2.9355, 2.0755], [1.320975, 1.614525, 4.358571], [4.256475, 1.320975, 3.943429], [1.614525, 4.550025, 4.358571], [4.550025, 4.256475, 3.943429], [-0.29352, 0.0, 6.2265], [3.22902, 2.9355, 6.2265], [0.0, 0.0, 0.0], [2.9355, 2.9355, 0.0], [0.0, 0.0, 4.151], [2.9355, 2.9355, 4.151], [2.9355, 0.0, 2.0755], [0.0, 2.9355, 2.0755], [2.9355, 0.0, 6.2265], [0.0, 2.9355, 6.2265]]}, "structure_after_relaxing_A": {"symbols": ["O", "O", "O", "O", "O", "O", "O", "O", "O", "O", "O", "O", "Zr", "Zr", "Zr", "Hf", "Ba", "Sr", "Ba", "Sr"], "cell": [[5.871, 0.0, 0.0], [0.0, 5.871, 0.0], [0.003316, -0.00282, 8.306502]], "positions": [[1.302512, 1.633706, 8.002694], [4.262219, 1.327353, -0.025103], [1.612097, 4.540827, 8.331604], [4.571804, 4.234475, 0.303807], [0.161223, 0.277731, 2.077505], [2.692042, 2.745584, 2.085665], [1.355482, 1.592464, 4.451707], [4.314373, 1.386005, 4.178162], [1.559943, 4.482176, 4.128339], [4.518833, 4.275716, 3.854795], [5.713093, -0.28055, 6.228996], [3.182274, 3.122596, 6.220837], [0.0, 0.0, 0.0], [2.9355, 2.9355, 0.0], [0.001658, -0.00141, 4.153251], [2.937158, 2.93409, 4.153251], [2.97218, -0.031346, 2.081928], [0.055964, 2.896672, 2.091071], [2.902136, 0.028527, 6.224574], [-0.052648, 2.971508, 6.21543]]}}], "superlattice": {"thicknesses_A": {"Ba₀.₅Sr₀.₅Zr₀.₇₅Hf₀.₂₅O₃": 22.8, "Ca₀.₅Pb₀.₅ZrO₃": 26.1}, "atoms_held": [1, 3, 6, 8, 11, 14, 17, 20, 23, 26, 29, 31, 34, 36, 39, 42, 45, 48, 51, 53, 56, 59, 63, 66, 70, 73, 76, 79, 82, 85, 89, 92, 95, 98, 102, 105, 108, 111, 115, 118], "structure_before_relaxing_A": {"symbols": ["O", "O", "O", "O", "O", "O", "O", "O", "O", "O", "O", "O", "O", "O", "O", "O", "O", "O", "O", "O", "O", "O", "O", "O", "O", "O", "O", "O", "O", "O", "O", "O", "O", "Zr", "Zr", "Zr", "Zr", "Zr", "Zr", "Zr", "Zr", "Hf", "Hf", "Hf", "Ba", "Ba", "Ba", "Sr", "Sr", "Sr", "Ba", "Ba", "Sr", "Sr", "Sr", "O", "O", "O", "O", "O", "O", "O", "O", "O", "O", "O", "O", "O", "O", "O", "O", "O", "O", "O", "O", "O", "O", "O", "O", "O", "O", "O", "O", "O", "O", "O", "O", "O", "O", "O", "O", "O", "O", "O", "Zr", "Zr", "Zr", "Zr", "Zr", "Zr", "Zr", "Zr", "Zr", "Zr", "Zr", "Zr", "Zr", "Ca", "Ca", "Ca", "Pb", "Pb", "Pb", "Ca", "Ca", "Ca", "Ca", "Pb", "Pb", "Pb"], "cell": [[5.871, 0.0, 0.0], [0.0, 5.871, 0.0], [0.009119, -0.007755, 48.966231]], "positions": [[1.308315, 1.628771, 48.662423], [1.302512, 1.633706, 8.002694], [1.305828, 1.630886, 16.309196], [4.265535, 1.324533, 8.281399], [4.268851, 1.321713, 16.587901], [1.608781, 4.543647, 0.025102], [1.612097, 4.540827, 8.331604], [1.615413, 4.538007, 16.638106], [4.57512, 4.231655, 8.610309], [4.578436, 4.228835, 16.916811], [0.161223, 0.277731, 2.077505], [0.164539, 0.274911, 10.384007], [0.167855, 0.272091, 18.690509], [2.692042, 2.745584, 2.085665], [2.695358, 2.742764, 10.392167], [2.698674, 2.739944, 18.698669], [1.355482, 1.592464, 4.451707], [1.358798, 1.589644, 12.758209], [1.362114, 1.586824, 21.064711], [4.314373, 1.386005, 4.178162], [4.317689, 1.383185, 12.484664], [4.321005, 1.380365, 20.791166], [1.559943, 4.482176, 4.128339], [1.563259, 4.479356, 12.434841], [1.566575, 4.476536, 20.741343], [4.518833, 4.275716, 3.854795], [4.522149, 4.272896, 12.161297], [4.525465, 4.270076, 20.467799], [5.713093, 5.59045, 6.228996], [5.716409, 5.58763, 14.535498], [3.182274, 3.122596, 6.220837], [3.18559, 3.119776, 14.527339], [3.188906, 3.116956, 22.833841], [0.0, -0.0, 0.0], [0.003316, 5.86818, 8.306502], [0.006632, 5.86536, 16.613004], [2.938816, 2.93268, 8.306502], [2.942132, 2.92986, 16.613004], [0.001658, 5.86959, 4.153251], [0.004974, 5.86677, 12.459753], [0.00829, 5.86395, 20.766255], [2.937158, 2.93409, 4.153251], [2.940474, 2.93127, 12.459753], [2.94379, 2.92845, 20.766255], [2.97218, 5.839654, 2.081928], [2.975496, 5.836834, 10.38843], [2.978812, 5.834014, 18.694932], [0.055964, 2.896672, 2.091071], [0.05928, 2.893852, 10.397573], [0.062596, 2.891032, 18.704075], [2.902136, 0.028527, 6.224574], [2.905452, 0.025707, 14.531076], [5.818352, 2.971508, 6.21543], [5.821668, 2.968688, 14.521932], [5.824984, 2.965868, 22.828434], [1.314203, 1.621972, 24.471024], [1.314203, 1.621972, 32.508978], [1.314203, 1.621972, 40.546932], [4.180362, 1.232447, 25.281114], [4.180362, 1.232447, 33.319068], [4.180362, 1.232447, 41.357022], [4.171243, 1.240202, 0.428745], [1.708876, 4.623043, 24.423625], [1.708876, 4.623043, 32.461579], [1.708876, 4.623043, 40.499533], [4.575035, 4.233518, 25.233714], [4.575035, 4.233518, 33.271668], [4.575035, 4.233518, 41.309622], [4.565916, 4.241273, 0.381345], [0.613364, 0.009701, 26.861858], [0.613364, 0.009701, 34.899812], [0.613364, 0.009701, 42.937766], [2.471142, 3.179601, 26.861858], [2.471142, 3.179601, 34.899812], [2.471142, 3.179601, 42.937766], [1.314203, 1.621972, 29.252692], [1.314203, 1.621972, 37.290646], [1.314203, 1.621972, 45.3286], [4.180362, 1.232447, 28.442602], [4.180362, 1.232447, 36.480556], [4.180362, 1.232447, 44.51851], [1.708876, 4.623043, 29.300091], [1.708876, 4.623043, 37.338045], [1.708876, 4.623043, 45.375999], [4.575035, 4.233518, 28.490001], [4.575035, 4.233518, 36.527955], [4.575035, 4.233518, 44.565909], [5.275874, 5.845789, 22.842881], [5.275874, 5.845789, 30.880835], [5.275874, 5.845789, 38.918789], [5.275874, 5.845789, 46.956743], [3.418096, 2.675889, 30.880835], [3.418096, 2.675889, 38.918789], [3.418096, 2.675889, 46.956743], [0.009119, 5.863245, 24.852369], [0.009119, 5.863245, 32.890323], [0.009119, 5.863245, 40.928277], [2.944619, 2.927745, 24.852369], [2.944619, 2.927745, 32.890323], [2.944619, 2.927745, 40.928277], [2.9355, 2.9355, -0.0], [0.009119, 5.863245, 28.871346], [0.009119, 5.863245, 36.9093], [0.009119, 5.863245, 44.947254], [2.944619, 2.927745, 28.871346], [2.944619, 2.927745, 36.9093], [2.944619, 2.927745, 44.947254], [3.00567, 5.628203, 26.861858], [3.00567, 5.628203, 34.899812], [3.00567, 5.628203, 42.937766], [5.769296, 2.817662, 26.861858], [5.769296, 2.817662, 34.899812], [5.769296, 2.817662, 42.937766], [2.883568, 0.227287, 22.842881], [2.883568, 0.227287, 30.880835], [2.883568, 0.227287, 38.918789], [2.883568, 0.227287, 46.956743], [0.119942, 3.037828, 30.880835], [0.119942, 3.037828, 38.918789], [0.119942, 3.037828, 46.956743]]}, "structure_after_relaxing_A": {"symbols": ["O", "O", "O", "O", "O", "O", "O", "O", "O", "O", "O", "O", "O", "O", "O", "O", "O", "O", "O", "O", "O", "O", "O", "O", "O", "O", "O", "O", "O", "O", "O", "O", "O", "Zr", "Zr", "Zr", "Zr", "Zr", "Zr", "Zr", "Zr", "Hf", "Hf", "Hf", "Ba", "Ba", "Ba", "Sr", "Sr", "Sr", "Ba", "Ba", "Sr", "Sr", "Sr", "O", "O", "O", "O", "O", "O", "O", "O", "O", "O", "O", "O", "O", "O", "O", "O", "O", "O", "O", "O", "O", "O", "O", "O", "O", "O", "O", "O", "O", "O", "O", "O", "O", "O", "O", "O", "O", "O", "O", "Zr", "Zr", "Zr", "Zr", "Zr", "Zr", "Zr", "Zr", "Zr", "Zr", "Zr", "Zr", "Zr", "Ca", "Ca", "Ca", "Pb", "Pb", "Pb", "Ca", "Ca", "Ca", "Ca", "Pb", "Pb", "Pb"], "cell": [[5.871, 0.0, 0.0], [0.0, 5.871, 0.0], [0.009119, -0.007755, 48.966231]], "positions": [[1.404557, 1.583713, 48.644289], [1.302512, 1.633706, 8.002694], [1.306175, 1.622463, 16.32784], [4.265535, 1.324533, 8.281399], [4.29092, 1.343877, 16.695796], [1.738587, 4.640904, -0.315227], [1.612097, 4.540827, 8.331604], [1.618562, 4.539041, 16.551225], [4.57512, 4.231655, 8.610309], [4.564812, 4.230167, 16.912389], [0.291872, 0.139632, 2.076674], [0.164539, 0.274911, 10.384007], [0.278344, 0.144495, 18.708264], [2.562137, 2.881915, 2.078445], [2.695358, 2.742764, 10.392167], [2.593708, 2.87484, 18.726572], [1.359934, 1.567884, 4.438707], [1.358798, 1.589644, 12.758209], [1.415687, 1.573199, 21.117566], [4.332351, 1.404295, 4.048541], [4.317689, 1.383185, 12.484664], [4.34894, 1.370601, 20.531667], [1.538256, 4.458752, 4.267277], [1.563259, 4.479356, 12.434841], [1.705671, 4.573269, 21.120042], [4.49088, 4.280343, 3.865026], [4.522149, 4.272896, 12.161297], [4.639839, 4.198768, 20.467976], [5.671657, 5.625456, 6.230341], [5.716409, 5.58763, 14.535498], [3.208836, 3.075033, 6.216838], [3.18559, 3.119776, 14.527339], [3.426226, 2.723292, 22.8016], [-0.001217, -0.011201, -0.015502], [0.003316, 5.86818, 8.306502], [0.010054, 5.836037, 16.627779], [2.938816, 2.93268, 8.306502], [2.916344, 2.932005, 16.623792], [0.000782, 5.837562, 4.146425], [0.004974, 5.86677, 12.459753], [0.015257, 5.890094, 20.805531], [2.911768, 2.931652, 4.152363], [2.940474, 2.93127, 12.459753], [2.990069, 2.948464, 20.78963], [2.958135, 5.831574, 2.084417], [2.975496, 5.836834, 10.38843], [2.975011, 5.810752, 18.722664], [-0.022235, 2.796692, 2.149449], [0.05928, 2.893852, 10.397573], [-0.011398, 2.807382, 18.660784], [2.907451, 0.030549, 6.225627], [2.905452, 0.025707, 14.531076], [5.82643, 2.974551, 6.217832], [5.821668, 2.968688, 14.521932], [5.917018, 3.114346, 22.73909], [1.285334, 1.638329, 24.420081], [1.314203, 1.621972, 32.508978], [1.316089, 1.623264, 40.545533], [4.136337, 1.174322, 25.18949], [4.180362, 1.232447, 33.319068], [4.18663, 1.240339, 41.362998], [4.35028, 1.383446, 0.306089], [1.710826, 4.619779, 24.366474], [1.708876, 4.623043, 32.461579], [1.708464, 4.625908, 40.495194], [4.6353, 4.161418, 25.134922], [4.575035, 4.233518, 33.271668], [4.573458, 4.239245, 41.310801], [4.63013, 4.230217, 0.381143], [0.592596, -0.06591, 26.835028], [0.613364, 0.009701, 34.899812], [0.620018, 0.03114, 42.937429], [2.498753, 3.197149, 26.82728], [2.471142, 3.179601, 34.899812], [2.469557, 3.185443, 42.938463], [1.313625, 1.615419, 29.225652], [1.314203, 1.621972, 37.290646], [1.31395, 1.63048, 45.339587], [4.155949, 1.208308, 28.433208], [4.180362, 1.232447, 36.480556], [4.185612, 1.244534, 44.526875], [1.702011, 4.612471, 29.286428], [1.708876, 4.623043, 37.338045], [1.729679, 4.650312, 45.377076], [4.585435, 4.219239, 28.474971], [4.575035, 4.233518, 36.527955], [4.577747, 4.241745, 44.564953], [5.314994, 5.746037, 22.809113], [5.279429, 5.823949, 30.86971], [5.275874, 5.845789, 38.918789], [5.293333, 5.879937, 46.951145], [3.410082, 2.683278, 30.868863], [3.418096, 2.675889, 38.918789], [3.411217, 2.702528, 46.954056], [0.014722, 5.894389, 24.820921], [0.009119, 5.863245, 32.890323], [0.011938, 5.859578, 40.926501], [2.919284, 2.930508, 24.796246], [2.944619, 2.927745, 32.890323], [2.942754, 2.932703, 40.929472], [2.998142, 2.969221, 0.016707], [-0.005372, 5.886026, 28.85441], [0.009119, 5.863245, 36.9093], [0.023869, 5.840889, 44.943435], [2.946049, 2.926195, 28.854485], [2.944619, 2.927745, 36.9093], [2.937729, 2.943272, 44.947333], [2.992495, 5.629053, 26.832333], [3.00567, 5.628203, 34.899812], [3.014419, 5.640482, 42.945132], [5.785965, 2.916403, 26.816103], [5.769296, 2.817662, 34.899812], [5.754572, 2.78838, 42.944075], [2.896503, 0.24713, 22.822552], [2.876644, 0.224474, 30.863063], [2.883568, 0.227287, 38.918789], [2.892579, 0.26244, 46.942343], [0.129691, 3.067094, 30.865259], [0.119942, 3.037828, 38.918789], [0.099481, 2.925888, 47.023478]]}}, "run_times": ["r²SCAN relaxation of a strained layer in the DFT code, 4 runs (20 atoms): 33 to 181 s each on 16 vCPUs (AMD EPYC, Intel Xeon).", "r²SCAN bands and permittivity of a strained layer in the DFT code, 2 runs (20 atoms): 217 to 334 s each on 16 vCPUs (Intel Xeon).", "r²SCAN, HSE06, dielectric-dependent hybrid and spin–orbit levels of a strained layer in the DFT code, 2 runs (20 atoms): 163 to 220 s each on 16 vCPUs (Intel Xeon).", "r²SCAN relaxation of the superlattice (120 atoms): 266 s on 16 vCPUs (Intel Xeon)."]}